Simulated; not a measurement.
{"step": "Rh(hfac)(CO)2* → Rh(CF3C(O)CC(CF3)O)(CO)2* + H*", "covered_by": "O*, 12 in the cell, or 7.6 a nm²", "abbreviations": {"hfac": "hexafluoroacetylacetonate, C5HO2F6"}, "face": "Rh(111)", "about": "Part of a network of reactions for the thermal atomic layer deposition of Rh on itself. The slab was cut from the crystal at rev-vdW-DF2's lattice (a = 3.811 Å), and is 6.6 Å thick, with its lowest 50% of atoms held. In rev-vdW-DF2's tests of this slab with Cl, CO and an adatom, a finer k-mesh than the energies' moved an energy of adsorption by up to 0.01 eV (0.6%), a wider cell (where the site was the same) by 0.04 eV (2.1%), and more held layers by 0.06 eV (3.0%), where the percentages are of those energies' mean size. The clean slab has no moment in rev-vdW-DF2, but r²SCAN+rVV10 has a magnetic state that is 3 meV an atom lower, which isn't used.", "method": "Plane-wave PAW DFT in our DFT code. rev-vdW-DF2 made the structures and vibrations, from starts that learned potentials proposed, and r²SCAN+rVV10, optB88-vdW and RPBE are single points on those structures. optB88-vdW is close kin to rev-vdW-DF2, so their agreement shows little. RPBE has no dispersion, so it binds large fragments too weakly, to the slab and to each other. A star marks what is adsorbed. Energies are electronic, with no zero-point energy unless they say so. PET-MAD ran with D3 dispersion. The slab is Rh100, with its lowest 50 atoms held, in a cell of 1.57 nm² by 25 Å, with a dipole correction. Its k-mesh is 2×2 shifted for structures and 3×3 for energies, which are extrapolated from a Gaussian smearing of 0.2 eV. Each energy had a search for lower electronic states. rev-vdW-DF2's also tested for a magnet, and the other methods have spin only where it found one. In a bond or a structure the slab's atoms are marked (s) and the layer's (l), and z is from the slab's highest atom under the layer alone. Atoms count as bonded within 1.22 times the sum of their covalent radii plus 0.1 Å, and hollows of different stacking aren't told apart. Wavenumbers are with the slab held still, so by the reduced mass the stretch of a bond to one of its atoms is too low, by up to about half where that atom is much the lighter. The layer is held still too, so the stretch of a heavy atom's bond to one of its light atoms can be several times too low. The layer's copies are spectators, and whatever the equation names is added to them. Every structure has that same count, which stay whole on the slab but are arranged anew, and its energy is taken against the layer alone, as its own search arranged it, which needn't be the lowest way. What is added can squeeze the spectators into the rest of a small cell, which can cost more than on a wide face at this coverage. Only a metal atom that is added, bare or in a complex, may bond to spectators, and not if one of its ligands is their like. Any other bond to one counts as another species, and so as another step. Whether such a layer would form, or last at a process's temperature, isn't tested here. Each reactant and product is at its lowest found, in a cell of its own with the whole layer. But Rh(hfac)(CO)2* was sought by landing the free molecule, so a lower form may lie behind a barrier. A path may pass through such a form, and the values still count from the given one.", "the_layer_alone_in_rev-vdW-DF2": {"copies_by_their_bonds": {"O to 3 Rh": 12}}, "search": "The learned potential PET-MAD began 18 scans and 40 guesses with the bonds half made, tried tops in 64 further arrangements of the spectators, and refined the lowest. DFT tried 3 of its lowest paths, and a lower one may exist. Moves between sites, of the spectators too, are taken to be faster than the step.", "known_errors": ["Against 15 barriers of small molecules on Ru, Rh, Ir and NiAl, derived from measurements (three are those of functionals that match molecular beams, one of them RPBE), the mean absolute error was 0.41 eV (46% of the mean size) in rev-vdW-DF2, 0.50 (55%) in r²SCAN+rVV10, 0.35 (39%) in optB88-vdW and 0.16 (18%) in RPBE. On average rev-vdW-DF2 put the 7 from the gas 0.56 eV (77%) too low, the 5 splittings on the surface 0.29 eV (31%) too low and the 3 recombinations 0.28 eV (22%) too high. In rev-vdW-DF2, 29 differences between them of over 0.2 eV (0.87 on average) were 58% off, and 86% had the right sign. So rev-vdW-DF2 missed our pass mark (0.2 eV and 25%, with differences under 50% off and 85% right in sign). RPBE met it. Trends between faces are barely tested. No measured case had a halogen, a precursor or a large ligand, or was on Mo or a silicide.", "In all 26 whole reactions that were checked against tabulated enthalpies (of metal halides, carbonyls and RuO₄), all four methods put the way from the gaseous precursor to the film too far uphill, by a mean 1.6 to 1.9 eV a molecule (47% to 57% of the mean size). Their spread doesn't show this error, and how it's shared among the steps is unknown.", "That check is of clean faces. Among spectators only two values were checked, water's binding among O on Ru and CO's barrier to burning among O on Rh (with 0.44 of a layer, against the measured 0.5), and the mean absolute error was 0.18 eV (20% of the mean size) in rev-vdW-DF2, 0.33 (37%) in r²SCAN+rVV10, 0.18 (21%) in optB88-vdW and 0.27 (30%) in RPBE. These are too few for a pass.", "A lower arrangement may exist. A fragment that is no step's reactant has seldom had such a start.", "Of 161 random states and tops on covered faces, a search twice as long from another seed found one lower by over 0.1 eV for 29 (18%), by 1.12 eV at most, and only a higher one for 25. It found one for 1 of the 2 that had none.", "In 14 random cases with no spin in the narrower cells, VASP's r²SCAN+rVV10 gave the saddles' heights over their two ends within 0.008 eV of this program's on average (1.0% of their mean size), and 0.04 eV at worst."], "outcome": "The top is a saddle that was converged on DFT's forces, with a negative curvature along its mode. DFT relaxations from its two sides gave the structures before and after it. Those could stop at 0.05 eV/Å, so either may be a shelf and no true minimum.", "top_above_the_reactants_eV": {"covered": {"rev-vdW-DF2": 2.51, "r²SCAN+rVV10": 2.36, "optB88-vdW": 2.58, "RPBE": 3.36, "range": "1.00 eV, 37% of their mean size (0.22 eV without RPBE)"}, "clean": {"rev-vdW-DF2": 1.36, "r²SCAN+rVV10": 1.48, "optB88-vdW": 1.49, "RPBE": 1.28}}, "top_above_the_free_molecule_eV": {"covered": {"rev-vdW-DF2": 0.61, "r²SCAN+rVV10": -0.12, "optB88-vdW": 0.51, "RPBE": 3.74, "range": "3.86 eV, 310% of their mean size (0.73 eV without RPBE)", "signs": "differ"}, "clean": {"rev-vdW-DF2": -2.02, "r²SCAN+rVV10": -2.78, "optB88-vdW": -1.92, "RPBE": 0.88}}, "rise_of_the_top_from_the_clean_face_eV": {"rev-vdW-DF2": 2.62, "r²SCAN+rVV10": 2.66, "optB88-vdW": 2.44, "RPBE": 2.86, "range": "0.42 eV, 16% of their mean size (0.22 eV without RPBE)", "signs": "agree"}, "entrance": "PET-MAD pressed the molecule through the layer onto the slab and lifted it off in several ways, and DFT relaxed only the highest point of the lowest one or two, with the height of its centre held and springs that keep its bonds from stretching far, which can raise it. A point whose layer then moved by over 0.8 Å is passed over, so the easiest way in may be lower. It lay 3.5 Å from the slab, and at -0.48 eV against the free molecule in rev-vdW-DF2. So no clear barrier over the gas was seen, but the potential may hide one further in.", "rates": {"about": "By transition-state theory, at kT/h over the highest in free energy of the top and the two sides, with no tunnelling, diffusion or count of equivalent paths. Where two fragments meet, a constant is per site, and is to be multiplied by both coverages. The adsorbate's atoms vibrate harmonically on a rigid slab, with imaginary modes and those under 50 cm⁻¹ raised to that, which understates the entropy of what is loosely bound. They leave out the layer's own vibrations and the entropy of its arrangements. The products apart have no energy here, so no rise to them is counted.", "°C": [200, 300, 400], "forward": {"rev-vdW-DF2_zero_point_change_to_the_top_eV": -0.19, "rev-vdW-DF2_prefactor_over_the_top_at_300_°C_per_s": "1.1e+12", "log10_rate_constant_per_s": {"rev-vdW-DF2": [-12.8, -8.4, -5.3], "r²SCAN+rVV10": [-11.1, -7.0, -4.1], "optB88-vdW": [-13.5, -9.0, -5.8], "RPBE": [-21.8, -15.8, -11.6], "range": [10.7, 8.8, 7.5], "range_without_RPBE": [2.4, 2.0, 1.7]}}, "from_the_gas": {"about": "Of an ideal gas that is trapped at every collision, and then either leaves or takes this step, on 15 sites a nm². It assumes a free way to where the path begins, which may be a ready hole in the layer, so the real chance may be orders of magnitude lower.", "collisions_per_site_and_s_at_10_Pa": [4200.0, 3800.0, 3500.0], "log10_chance_per_collision_if_the_way_in_is_free": {"rev-vdW-DF2": [-12.2, -11.2, -10.5], "r²SCAN+rVV10": [-4.5, -4.9, -5.1], "optB88-vdW": [-11.2, -10.4, -9.8], "RPBE": [-45.6, -38.8, -33.9], "range": [41.1, 33.9, 28.8], "range_without_RPBE": [7.7, 6.3, 5.4]}}}, "in_rev-vdW-DF2": {"apart": {"Rh(hfac)(CO)2*": "Rh to 3 Rh; C to 1 Rh (×2)"}, "along_the_path": {"before": {"eV_against_the_top_on_the_structures_mesh": -1.41, "parting_C8–H9_Å": 1.1, "bonded": "Rh to 3 Rh; C to 1 Rh (×3); O to 1 Rh"}, "top": {"eV_against_the_top_on_the_structures_mesh": 0.0, "parting_C8–H9_Å": 1.73, "bonded": "Rh to 3 Rh; C to 1 Rh (×2); O to 1 Rh; C to 2 Rh; H to 1 Rh"}, "after": {"eV_against_the_top_on_the_structures_mesh": -0.35, "parting_C8–H9_Å": 2.46, "bonded": "Rh to 3 Rh; C to 1 Rh (×2); O to 1 Rh; C to 2 Rh; H to 3 Rh"}}, "at_the_top": {"bonds_to_the_slab_Å": {"Rh1–Rh(s)": [2.71, 2.94, 3.04], "C2–Rh(s)": [1.97], "O6–Rh(s)": [2.07], "C7–Rh(s)": [2.11], "C8–Rh(s)": [2.09, 2.12], "H9–Rh(s)": [1.57]}, "own_bonds_Å": {"Rh1–C2": 2.06, "C2–O3": 1.17, "Rh1–C4": 1.85, "C4–O5": 1.15, "Rh1–O6": 2.08, "O6–C7": 1.4, "C7–C8": 1.52, "C8–C10": 1.46, "Rh1–O11": 2.15, "C10–O11": 1.25, "C10–C12": 1.56, "C12–F13": 1.33, "C12–F14": 1.36, "C12–F15": 1.34, "C7–C16": 1.54, "C16–F17": 1.34, "C16–F18": 1.35, "C16–F19": 1.36}, "bader_charge_e": -0.38, "bader_charges_e": {"Rh1": 0.71, "C2": 0.86, "O3": -1.04, "C4": 1.05, "O5": -1.06, "O6": -0.96, "C7": 0.46, "C8": -0.19, "C10": 0.88, "O11": -1.04, "C12": 1.81, "F13": -0.61, "F14": -0.6, "F15": -0.63, "C16": 1.76, "F17": -0.63, "F18": -0.63, "F19": -0.61}, "work_function_eV": {"the_layer_alone": 6.37, "with_it": 6.21}, "wavenumbers_cm-1": "583i 40 60 66 69 74 76 82 85 94 100 117 127 149 157 183 218 232 245 253 273 343 351 375 396 434 450 463 469 474 478 489 505 514 546 561 575 614 654 685 691 749 780 843 958 1001 1051 1075 1097 1121 1161 1176 1238 1474 1824 2019 2045", "to_the_nearest_spectators_Å": ["H9–O(l) 2.33", "F15–O(l) 2.83", "F18–O(l) 2.92"], "structure_Å": "Rh1 0.00 0.00 2.33; C2 0.42 -1.99 2.04; O3 0.64 -2.78 2.88; C4 -1.61 -0.62 2.99; O5 -2.60 -0.95 3.48; O6 1.83 0.83 1.79; C7 2.19 2.18 1.80; C8 1.05 3.17 1.69; H9 2.02 4.58 1.98; C10 0.03 3.05 2.74; O11 -0.39 1.95 3.16; C12 -0.45 4.26 3.58; F13 -1.68 4.06 4.06; F14 0.41 4.35 4.63; F15 -0.42 5.44 2.93; C16 3.16 2.36 3.00; F17 4.26 1.60 2.88; F18 3.54 3.65 3.16; F19 2.52 1.99 4.14; Rh(s) 0.19 -1.88 0.08; Rh(s) -1.13 0.45 -0.08; Rh(s) 1.58 0.44 -0.22; Rh(s) 2.92 2.69 -0.11; Rh(s) 0.25 2.76 -0.19; Rh(s) 1.54 4.86 0.51; O(l) 1.48 6.71 1.21; O(l) -2.36 4.37 1.17; O(l) 5.55 4.32 1.16"}}, "notes": ["In RPBE the reactant lies above the free molecule at this structure, so barriers and rates from that state mean little there."], "notes_on_the_results": {"doubts": ["The top, with the layer, moves an atom of the slab by about 0.79 Å, so it doesn't simply lie on the face as that was cut."]}, "run_times": ["a search for a fragment's layers with the learned potential PET-MAD (133 atoms): 1,316 s on 16 vCPUs (AMD EPYC).", "anneals by molecular dynamics, and relaxations with a learned potential, and not DFT (112 atoms): 91 s on one shared H100.", "relaxations with a learned potential, and not DFT (112 atoms): 1 s on one shared H100.", "rev-vdW-DF2 relaxation of a slab in our DFT code, 5 runs (112 atoms): 83 to 134 s each on 16 vCPUs (AMD EPYC).", "rev-vdW-DF2 single point on a slab in our DFT code, with a search for lower electronic states, 4 runs (112 to 131 atoms): 50 to 989 s each on 16 vCPUs (AMD EPYC).", "a search for a fragment's poses with the learned potential PET-MAD (119 atoms): 3,265 s on 16 vCPUs (Intel Xeon).", "a search for a step's saddles with the learned potential PET-MAD, 2 runs (119 to 131 atoms): 797 to 2,261 s each on 16 vCPUs (AMD EPYC).", "a search for a fragment's poses among spectators with the learned potential PET-MAD (131 atoms): 2,274 s on 16 vCPUs (Intel Xeon).", "rev-vdW-DF2 search for a saddle and its ends in our DFT code, with the learned potential PET-MAD choosing the steps (131 atoms): 2,378 s on 16 vCPUs (Intel Xeon).", "r²SCAN+rVV10 single point on a slab in our DFT code, with a search for lower electronic states, 2 runs (112 to 131 atoms): 305 to 1,190 s each on 16 vCPUs (AMD EPYC, Intel Xeon).", "optB88-vdW single point on a slab in our DFT code, with a search for lower electronic states, 2 runs (112 to 131 atoms): 109 to 349 s each on 16 vCPUs (AMD EPYC, Intel Xeon).", "RPBE single point on a slab in our DFT code, with a search for lower electronic states, 2 runs (112 to 131 atoms): 99 to 141 s each on 16 vCPUs (AMD EPYC, Intel Xeon).", "rev-vdW-DF2 force constants of an adsorbate by finite differences in our DFT code, 4 runs (131 atoms): 933 to 2,152 s each on 16 vCPUs (AMD EPYC, Intel Xeon)."]}